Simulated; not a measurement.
{"formula": "MnAg2Au", "space_group": "Pmm2", "property": "electric field gradients and quadrupole couplings", "method": {"name": "r²SCAN", "program": "dft", "known_error": "These runs use the DFT code's usual PAW data, as the ground state did."}, "notes": ["The gradients are for atoms at rest. Vzz is the tensor's principal value of largest size. A coupling is the size of eQVzz/h, for the isotope's tabulated quadrupole moment Q (Stone, IAEA, INDC(NDS)-0833, 2021). A site's number counts its element's sites in the structure's order.", "Spin–orbit coupling is left out, which can move the gradients at and beside Au. In our tests it moved some heavy elements' by next to nothing, and Bi's in Bi₂Se₃ by over half.", "The gradients are those of the magnetic state, whose order, uneven filling of the orbitals or slight distortion can give a site a gradient or an asymmetry that the structure's symmetry forbids. Where it makes a site's atoms differ, the largest is given. An NQR line leaves out the hyperfine field of that order, which would split it.", "The remaining notes are on the crystal's structure and ground state.", "r²SCAN can give a metal moments that are too large, or that the real one lacks, and can choose the wrong order."], "caution": "Some of these results are doubtful; see the notes after them.", "structure": {"cell": {"a": 3.143, "b": 3.57, "c": 6.066}, "sites": [["Mn", "1a", 0, 0, 0], ["Ag", "1a", 0, 0, 0.4933], ["Ag", "1d", 0.5, 0.5, 0.7445], ["Au", "1d", 0.5, 0.5, 0.2249]], "relaxed_in": "r²SCAN", "starting_structure": "a calculated one from the Alexandria database"}, "values": {"sites": {"Mn": {"Vzz_1e21_V_per_m2": 0.69, "asymmetry": 0.43, "isotope": "55Mn", "quadrupole_coupling_size_MHz": 5.51, "highest_NQR_line_MHz": 1.6}, "Ag1": {"Vzz_1e21_V_per_m2": -0.46, "asymmetry": 0.97}, "Ag2": {"Vzz_1e21_V_per_m2": -2.78, "asymmetry": 0.31}, "Au": {"Vzz_1e21_V_per_m2": -6.63, "asymmetry": 0.31, "Vzz_axis": "along c (towards a neighbouring Ag)", "isotope": "197Au", "quadrupole_coupling_size_MHz": 87.7, "highest_NQR_line_MHz": 44.5}}}, "ground_state": {"method": "r²SCAN", "program": "dft", "energy_above_hull_meV_per_atom": 82, "magnetic_order": "antiferromagnetic"}, "notes_on_the_results": {"notes": ["By Löwdin's projections in the DFT code, Au's d orbitals hold 9.75 electrons, and dxy + dx²−y² − (dxz + dyz)/2 − dz² is 0.00, with z along the axis of Vzz. These counts move charge from anions to cations, so they compare only between sites with like neighbours, and to about 0.03 electron. A positive imbalance makes Vzz more positive, but uneven p orbitals, which aren't counted, often outweigh it.", "The gradient at Au is less sure than the known error says. Those of linear gold(I) were 11 to 38% too small, and those of square-planar gold(III) up to 1.9 mm/s off, most of all where the measured one is near zero.", "At Mn, Ag1 and Ag2, a coarser mesh of k-points may change the gradient by up to a quarter, or by 0.04 × 10²¹ V/m² where it is small.", "Where the asymmetry is near 1, Vzz's sign and axis say little."]}, "run_times": {"this_property": ["r²SCAN single point with electric field gradients (8 atoms, 2,850 k-points, spin-polarised): 1.8 min on 16 vCPUs (Intel Xeon).", "r²SCAN single point with electric field gradients on a coarser k-mesh as a check (8 atoms, 1,408 k-points, spin-polarised): 58 s on 16 vCPUs (Intel Xeon).", "r²SCAN single point (8 atoms, 1,560 k-points, spin-polarised): 89 s on 16 vCPUs (Intel Xeon).", "Together these used 68 vCPU-minutes."]}}